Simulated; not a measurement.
{"formula": "Bi2TeSe2", "space_group": "R3m", "property": "effective masses", "method": {"name": "r²SCAN+rVV10 without spin–orbit coupling or phonons, as the bare bands' conductivity masses, averaged over each edge's carriers at 300 K", "program": "The DFT code and BoltzTraP2 26.3.1", "known_error": "In our tests on two lead chalcogenides, of whose gaps spin–orbit coupling takes much, masses without it were about four times the measured ones or more."}, "notes": ["A carrier's mass is the harmonic mean over directions.", "The distance to the next band is the least at one k-point, among the states within 0.1 eV of the edge.", "The remaining notes are on the crystal's structure and ground state.", "The ground state's two gaps alone don't show whether spin–orbit coupling has inverted the bands.", "Without spin–orbit coupling, the gap in r²SCAN+rVV10 of a compound of Pb, Bi or Po can be far wider than the real one, as it is in PbTe and Bi₂Te₃.", "With spin–orbit coupling a gap in r²SCAN+rVV10 is usually too narrow, unless the bands are inverted, so it needn't be nearer the real one than the gap without."], "caution": "Some of these results are doubtful; see the notes after them.", "structure": {"cell": {"a": 4.223, "c": 30.065}, "sites": [["Bi", "3a", 0, 0, 0], ["Bi", "3a", 0, 0, 0.2074], ["Te", "3a", 0, 0, 0.3927], ["Se", "3a", 0, 0, 0.6028], ["Se", "3a", 0, 0, 0.8235]], "relaxed_in": "r²SCAN+rVV10", "starting_structure": "a calculated one from the Materials Project"}, "values": {"electron_mass_mₑ": 0.19, "electron_masses_by_direction_mₑ": {"in the ab plane": 0.15, "along c": 0.45}, "electron_density_of_states_mass_mₑ": 0.19, "effective_density_of_conduction_states_at_300_K_per_cm3": 2.1e+18, "conduction_bottom_at": "Γ", "distance_to_the_next_conduction_band_eV": 0.83, "hole_mass_mₑ": 0.37, "hole_masses_by_direction_mₑ": {"in the ab plane": 0.33, "along c": 0.52}, "hole_density_of_states_mass_mₑ": 0.37, "effective_density_of_valence_states_at_300_K_per_cm3": 5.7e+18, "valence_top_at": "Γ", "distance_to_the_next_valence_band_eV": 0.75}, "ground_state": {"method": "r²SCAN+rVV10", "program": "dft", "energy_above_hull_meV_per_atom": 1, "magnetic_order": "none"}, "notes_on_the_results": {"notes": ["Spin–orbit coupling, which is left out, takes much of HSE06's gap, so the real masses may be far from these, and even several times lighter.", "With spin–orbit coupling HSE06 leaves little or no gap, so the real crystal may be a semimetal without these band edges.", "The remaining notes are on the crystal's structure and ground state.", "Learned potentials relaxed some other structures of this formula and put them higher, and DFT didn't calculate them, so one may still be lower."]}, "run_times": {"this_property": ["r²SCAN+rVV10 single point with band energies, 2 runs (5 atoms, 169 k-points): 16 s (bands at 49 k-points) and 23 s (bands at 84 k-points) on 4 vCPUs (AMD EPYC).", "r²SCAN+rVV10 single point with band energies, 4 runs (5 atoms, 169 k-points): from 14 s (bands at 320 k-points) to 27 s (bands at 258 k-points) on 16 vCPUs, summing to 71 s.", "BoltzTraP2, band interpolation and Boltzmann transport (5 atoms, 2 bands, 552 irreducible k-points): 40 s on 4 vCPUs (AMD EPYC).", "Together these used 24 vCPU-minutes."]}}